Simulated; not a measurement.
{"formula": "Ag2PbZrF8", "space_group": "Pmmm", "property": "refractive index and optical absorption", "method": {"name": "r²SCAN by independent particles, moved to HSE06's gap, without excitons, local fields, phonons or spin–orbit coupling", "program": "dft", "known_error": "In our tests on 54 crystals with direct gaps over 1.2 eV, it missed the refractive index measured below the gap by 3% on average, while Abbe numbers were about a quarter too high, and absorption near the edge was often only half the measured."}, "notes": ["If p, d or f levels of Pb form a band edge, spin–orbit coupling mixes them, which can brighten a weak or forbidden transition, though not one that parity forbids, and can shrink the spread between polarisations.", "The onsets share the error of HSE06's gap. In our tests on ten halides of Tl or Pb, HSE06 without spin–orbit coupling missed the measured gap by 0.3 eV on average, either way.", "In our tests on five halides of Tl or Pb, HSE06's gap with the coupling was 0.4 to 1.0 eV narrower than the measured one.", "The remaining notes are on the crystal's structure and ground state.", "r²SCAN puts Cu's and Ag's filled d levels too high, so such a compound's gap is typically 1 to 2 eV too narrow, and can close.", "With spin–orbit coupling a gap in r²SCAN is usually too narrow, so it needn't be nearer the real one than the gap without."], "caution": "Some of these results are doubtful; see the notes after them.", "values": {"refractive_index_at_long_wavelengths": 1.69, "electronic_permittivity": 2.85, "refractive_index_at_589_nm": 1.71, "refractive_index_at_589_nm_by_polarisation": {"along a": 1.7, "along b": 1.72, "along c": 1.71}, "birefringence_at_long_wavelengths": 0.009, "birefringence_at_589_nm": 0.011, "abbe_number": 46, "onset_of_direct_absorption_at_1_per_μm_eV": 5.22, "onset_above_band_gap_eV": 0.36, "onset_of_direct_absorption_at_10_per_μm_eV": 5.58, "direct_absorption_at_589_nm_per_μm": 0, "efficiency_of_an_ideal_solar_cell_0.5_μm_thick_by_direct_absorption_percent": 0.0}, "structure": {"cell": {"a": 3.824, "b": 5.869, "c": 7.931}, "sites": [["Ag", "2q", 0, 0, 0.2468], ["Pb", "1f", 0.5, 0.5, 0], ["Zr", "1h", 0.5, 0.5, 0.5], ["F", "2m", 0, 0.2428, 0], ["F", "2n", 0, 0.3042, 0.5], ["F", "4v", 0.5, 0.2829, 0.2949]], "relaxed_in": "r²SCAN", "starting_structure": "a calculated one from the Alexandria database"}, "ground_state": {"method": "r²SCAN", "program": "dft", "energy_above_hull_meV_per_atom": 60, "magnetic_order": "none"}, "notes_on_the_results": {"notes": ["Every transition is moved up by 1.56 eV, which makes the least direct gap 4.90 eV, as in HSE06. The band gap in HSE06 is 4.86 eV, and without phonons nothing is absorbed between the two.", "The transition across r²SCAN's least direct gap, at Γ, is forbidden or nearly so: its Kane energy 2|p|²/m is under 0.01 eV. No transition at that point up to 3.0 eV higher has a mean Kane energy of 1 eV.", "Direct absorption that is under 1 per μm, but can still matter in a thick piece, begins at the least direct gap of 4.90 eV.", "Some polarisation reaches 1 per μm at 5.07 eV, and at 5.32 eV all of them do, a spread of 0.24 eV. By axis, it is first reached at 5.32 eV along a, 5.07 eV along b and 5.28 eV along c.", "Up to 12 eV, the mean ε₂, smoothed by 0.1 eV, has 5 peaks, of which the lowest in energy and the most prominent are 0.91 at 5.7 eV, 1.5 at 6.7 eV, 2.6 at 9.0 eV and 3.0 at 11.3 eV.", "Spin–orbit coupling, which is left out, narrows the least direct gap by 0.14 eV, and may move the onsets by as much."]}, "run_times": {"this_property": ["HSE06 single point (12 atoms, 32 k-points): 7 s on 16 vCPUs (Intel Xeon).", "r²SCAN single point with independent-particle optics (12 atoms, 96 k-points, 48-point k-mesh for the optics, 103 bands, k·p interpolation between the k-points): 68 s on 4 vCPUs (Intel Xeon).", "r²SCAN single point with independent-particle optics (12 atoms, 96 k-points, 1 k-point for the optics, 25 empty bands): 23 s on 4 vCPUs (Intel Xeon).", "Together these used 7.9 vCPU-minutes."]}}